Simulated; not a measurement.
{"formula": "CuF2", "space_group": "C2/m", "property": "Bader charges", "method": {"name": "r²SCAN+U (U = 3 eV on Cu), with Bader's analysis of the density", "program": "our DFT code", "known_error": "In our tests on over 100 crystals, our DFT code's and VASP's mean charges of an element differed by 0.01 e in the median, and by about 0.3 e at most, in perchlorates, where our DFT code's match a calculation with all the electrons."}, "notes": ["A Bader charge is not an oxidation state: in a salt it's usually smaller, and in an alloy it also counts how the atoms share the space.", "Our own script averages the atoms' charges, and gives any maximum of the density on a bond between two like atoms of a non-metal or metalloid to those atoms.", "The remaining notes are on the crystal's structure and ground state.", "In our tests on five chlorides and bromides, the gap in r²SCAN with a U was up to 1.5 eV too narrow. We have tested no fluoride, whose gap may be several eV too narrow.", "r²SCAN+U can choose the wrong magnetic order, or give one to a crystal that really has none.", "With a U, an order of the d orbitals can distort a crystal far more than it really does."], "structure": {"cell": {"a": 5.63, "b": 8.285, "c": 4.418, "beta": 90.17}, "sites": [["Cu", "2a", 0, 0, 0], ["Cu", "4h", 0, 0.3275, 0.5], ["F", "4i", 0.3617, 0, 0.2675], ["F", "8j", 0.1392, 0.1648, 0.7497]], "relaxed_in": "r²SCAN+U (U = 3 eV on Cu)", "starting_structure": "a calculated one from the Alexandria database"}, "values": {"mean_charges_e": {"Cu": 1.45, "F": -0.72}, "mean_basin_volumes_Å3": {"Cu": 9.1, "F": 12.6}}, "ground_state": {"method": "r²SCAN+U", "program": "our DFT code", "energy_above_hull_meV_per_atom": 26, "magnetic_order": "antiferromagnetic"}, "notes_on_the_results": {"notes": ["The remaining notes are on the crystal's structure and ground state.", "The crystal's relaxation began in space group P-31m with 9 atoms in the primitive cell, and didn't keep that symmetry.", "The crystal lies 26 meV per atom above another structure of this formula, a measured one (COD 1533167) in space group P2_1/c."]}, "run_times": {"this_property": ["Our DFT code, r²SCAN+U single point with Bader charges (18 atoms, 180 k-points, spin-polarised): 30 s on 16 vCPUs (AMD EPYC)."]}}